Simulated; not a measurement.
{"formula": "C4H10O6Zn", "space_group": "C2/c", "property": "Bader charges", "method": {"name": "r²SCAN+rVV10, with Bader's analysis of the density", "program": "our DFT code", "known_error": "In our tests on over 100 crystals, our DFT code's and VASP's mean charges of an element differed by 0.01 e in the median, and by about 0.3 e at most, in perchlorates, where our DFT code's match a calculation with all the electrons."}, "notes": ["Sites are numbered by element in the order of the structure's list, and are given only where an element's atoms differ by 0.05 e or more.", "A Bader charge is not an oxidation state: in a salt it's usually smaller, and in an alloy it also counts how the atoms share the space.", "Our own script averages the atoms' charges, and gives any maximum of the density on a bond between two like atoms of a non-metal or metalloid to those atoms.", "The remaining notes are on the crystal's structure and ground state.", "In a crystal of molecules, the gap in r²SCAN+rVV10 was typically 35 to 45% narrower than by G₀W₀ in our tests."], "values": {"mean_charges_e": {"Zn": 1.4, "H": 0.31, "C": 0.79, "O": -1.27}, "charges_of_unlike_sites_e": {"H1": 0.65, "H2": 0.65, "H3": 0.06, "H4": 0.07, "H5": 0.11, "C1": 1.64, "C2": -0.06}, "mean_basin_volumes_Å3": {"Zn": 9.7, "H": 4.4, "C": 8.1, "O": 16.5}}, "structure": {"cell": {"a": 13.796, "b": 5.242, "c": 10.86, "beta": 102.13}, "sites": [["Zn", "4e", 0, 0.1368, 0.25], ["H", "8f", 0.0794, 0.1445, 0.9415], ["H", "8f", 0.101, 0.2766, 0.8186], ["H", "8f", 0.1624, 0.2128, 0.6193], ["H", "8f", 0.1471, 0.4088, 0.4824], ["H", "8f", 0.2475, 0.4601, 0.6116], ["C", "8f", 0.1099, 0.4121, 0.1444], ["C", "8f", 0.1692, 0.4059, 0.5846], ["O", "8f", 0.0638, 0.2257, 0.0845], ["O", "8f", 0.0927, 0.1081, 0.8569], ["O", "8f", 0.1055, 0.4403, 0.2594]], "relaxed_in": "r²SCAN+rVV10", "starting_structure": "a measured one from the Crystallography Open Database"}, "ground_state": {"method": "r²SCAN+rVV10", "program": "our DFT code", "energy_above_hull_meV_per_atom": 71, "magnetic_order": "none"}, "notes_on_the_results": {"notes": ["The basins leave out 3% of the cell, where the density is under 0.001 electrons per bohr³.", "The remaining notes are on the crystal's structure and ground state.", "Its volume ends 7% smaller than in the measured structure from which it began. The calculation leaves out thermal and zero-point expansion."]}, "run_times": {"this_property": ["Our DFT code, r²SCAN+rVV10 single point with Bader charges (42 atoms, 98 k-points): 18 s on 16 vCPUs (Intel Xeon)."]}}